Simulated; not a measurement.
{"formula": "CsMgF3", "space_group": "Pm-3m", "property": "band gap", "method": {"name": "HSE06, without phonons or spin–orbit coupling, but for the values that name the coupling", "program": "dft"}, "notes": ["The change that spin–orbit coupling makes to the gap is from HSE06 made self-consistent with it.", "The remaining notes are on the crystal's structure and ground state.", "A real form can lie above another if it is made at high pressure or temperature. DFT can also misrank two forms, as r²SCAN puts rutile above anatase, and hcp Co above bcc."], "caution": "The crystal's structure or ground state is in some doubt; see the notes after the results.", "structure": {"cell": {"a": 4.193}, "sites": [["Cs", "1a", 0, 0, 0], ["Mg", "1b", 0.5, 0.5, 0.5], ["F", "3c", 0, 0.5, 0.5]], "relaxed_in": "r²SCAN", "starting_structure": "a calculated one from the Materials Project"}, "values": {"band_gap_eV": 9.09, "gap_type": "direct", "valence_top_at": "Γ", "conduction_bottom_at": "Γ", "least_direct_gap_eV": 9.09, "band_gap_with_spin_orbit_eV": 8.9, "least_direct_gap_with_spin_orbit_eV": 8.9}, "ground_state": {"method": "r²SCAN", "program": "dft", "energy_above_hull_meV_per_atom": 48, "band_gap_eV": 8.0, "magnetic_order": "none"}, "notes_on_the_results": {"notes": ["The remaining notes are on the crystal's structure and ground state.", "Another structure of this formula, one from Alexandria in space group R-3m, lies 47 meV per atom below the crystal."], "on_the_method": {"known_error": "In our tests on 19 halides to which it gave over 6 eV, HSE06 was 2 eV narrower than the measured gap on average."}}, "run_times": {"this_property": ["HSE06 single point with band energies (5 atoms, 5×5×5 k-mesh, bands at 4 k-points): 8 s on 16 vCPUs (AMD EPYC).", "r²SCAN+SOC single point with band energies (5 atoms, 5×5×5 k-mesh, with a search for the band edges over many further k-points): 4 s on 16 vCPUs (AMD EPYC).", "HSE06+SOC single point (5 atoms, 5×5×5 k-mesh): 16 s on 16 vCPUs (AMD EPYC).", "Together these used 7.5 vCPU-minutes."]}}